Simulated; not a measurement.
{"material": "amorphous SiO₂/largely crystalline HfO₂ with an oxide layer of 75% V and 25% Lu", "family": "dipole layers between amorphous silica and largely crystalline hafnia", "design": {"dopant": "Lu", "codopant": "V", "share": 75}, "added_cations_1e14_per_cm2": {"Lu": 1.81, "V": 5.44}, "method": "Learned potentials made this structure. NEP89 quenched the two films, and PET-MAD relaxed them, and then, with every mass set to 25 u, melted the middle of the stack at 5000 K, held it at 3200 K for 4.5 ps, cooled it to 1400 K in 9 ps and then to 100 K, and relaxed it. r²SCAN at 500 eV (PAW, Γ point, dipole correction) then relaxed it for up to 12 steps, towards 0.12 eV/Å. Atoms tagged 0 stayed where the potentials put them, and those tagged 2 moved as one body. The undoped stacks' and crystalline oxides' values were calculated beforehand in the DFT code, with the same PAW files. A threshold shift is the vacuum step of a blank, which is the same stack with a layer of HfO₂, less this stack's.", "check_against_measurements": "This method missed its check: for six elements, differences between mean shifts were 0.32 V off, where 0.25 was allowed and predicting no change gives 0.44. That supports a large change's direction, and not its size. The other quantities are unchecked. No measured shift was compared for Lu. No measured shift was compared for V.", "limits": "There is no silicon channel, gate metal or fixed charge, and the layer was put at the interface by hand. The potentials have no explicit long-range electrostatics. PET-MAD's energies favour large dipoles more than r²SCAN's do, so it probably exaggerates differences between layers. The slab's free faces can set its gap. The melt's height is fixed by an assumed volume for each oxide, which the added thickness mostly repeats.", "note": "This is one small glass. Its step scatters from glass to glass by 0.6 to 1.2 V, depending on the layer, so only the mean of many is a prediction. A state's shares are as the DFT code divides it among the atoms, and another division would give other shares.", "zero_of_the_shifts": "The blank only adds HfO₂ to HfO₂, which should shift nothing, yet its vacuum step lies 0.26 ± 0.05 V from that of the stack with no layer, for an unknown cause. So the zero of these shifts is unsure by about that much, and those from the blank were mostly more negative than the measured ones. This layer's mean shift is negative from the blank and positive from the stack with no layer, so the calculation doesn't show which way it moves a threshold.", "threshold_shift_of_all_cells_V": {"mean": -0.112, "standard_error": 0.066, "cells": 127, "mean_from_the_stack_with_no_layer": 0.15}, "r2SCAN": {"vacuum_step_hafnia_less_silica_eV": -1.022, "slab_gap_eV": 2.202, "highest_filled_state_shares": {"O": 0.91, "Si": 0.03, "Hf": 0.01, "V": 0.01, "Lu": 0.05}, "lowest_empty_state_shares": {"O": 0.26, "Si": 0.01, "Hf": 0.0, "V": 0.73, "Lu": 0.0}, "threshold_shift_V": -0.395, "largest_force_left_eV_per_angstrom": 0.092, "dopants": {"Lu": {"effective_coordination_number": 4.36, "oxygen_bond_angstrom": 2.132, "share_of_its_oxygens_on_Si": 0.67, "share_of_its_oxygens_on_Hf": 0.33}, "V": {"effective_coordination_number": 3.85, "oxygen_bond_angstrom": 1.719, "share_of_its_oxygens_on_Si": 0.41, "share_of_its_oxygens_on_Hf": 0.27}}, "Si_O_Si_bridges": 40, "oxygens_on_one_Si": 16, "O_O_bonds": 0}, "structure_from_the_learned_potentials": {"cell_angstrom": [10.5, 10.5, 30.0], "elements": "O O O O O O Si O O O O O Si Si O O Si O O Si O O Si Si O O O Si O Si Si O O O O O Si O O O Si O O Si Si Si O Si Si Si Si Si O O Si Si O O O O O Si O O Si O O O O O O O Hf O Hf Hf O Hf Hf Hf O Hf O O O O O O O Hf Hf O Hf Hf O O O O Hf O O O Hf O O O O Hf O O O O O Hf O O O Hf Hf Hf O Hf O O O Hf Hf O O O O O O O O O O Hf Hf O O O Hf O O V Lu O O O O O V V O O O O V O O O V O O O V O Lu O", "tags": "11011101000011110100001111110101011001101010001011111001111110011000000121112121222212212121211121221121211211122111211112222122112212222121112211111111111111111111111111", "positions_angstrom": [[9.51, 4.672, 10.314], [4.825, 9.496, 12.282], [5.738, 10.232, 6.422], [5.241, 4.542, 12.871], [0.635, 4.546, 14.289], [4.536, 1.122, 10.687], [6.43, 6.566, 7.65], [0.097, 6.062, 12.149], [1.25, 0.537, 7.535], [0.655, 1.933, 5.414], [3.642, 8.702, 6.86], [6.142, 5.999, 9.172], [5.411, 1.259, 14.775], [5.232, 7.052, 10.128], [10.08, 1.239, 9.176], [5.965, 2.43, 15.659], [0.728, 7.141, 8.051], [2.263, 1.962, 9.533], [9.621, 7.134, 5.504], [8.644, 1.46, 8.389], [10.139, 5.967, 7.808], [3.02, 0.403, 5.742], [3.286, 4.566, 17.116], [10.15, 1.166, 12.716], [3.019, 8.896, 16.485], [9.551, 2.254, 11.683], [8.867, 7.318, 10.714], [0.883, 6.033, 13.52], [0.461, 9.756, 5.309], [3.996, 8.118, 12.633], [0.999, 1.764, 8.572], [7.096, 6.292, 12.33], [2.16, 6.698, 7.399], [0.705, 6.942, 9.701], [7.499, 3.787, 11.803], [4.944, 6.432, 6.936], [1.363, 0.512, 5.918], [8.021, 2.558, 9.47], [7.786, 8.737, 12.819], [7.773, 0.113, 8.163], [3.34, 0.741, 9.672], [8.379, 9.39, 5.992], [5.296, 1.527, 13.162], [7.14, 9.61, 7.05], [4.124, 10.233, 6.799], [3.674, 7.267, 7.571], [2.769, 3.338, 13.342], [10.28, 2.947, 6.399], [10.057, 6.205, 10.633], [7.56, 7.636, 11.606], [1.933, 9.959, 11.786], [8.66, 3.326, 10.786], [2.503, 5.89, 13.267], [0.056, 8.493, 7.456], [9.87, 8.713, 6.003], [4.417, 0.576, 12.212], [2.818, 0.602, 12.539], [2.392, 8.513, 12.362], [3.264, 4.427, 10.913], [6.393, 8.12, 10.58], [0.386, 10.399, 11.985], [9.252, 5.818, 6.452], [8.962, 2.128, 6.937], [4.428, 6.878, 11.571], [6.864, 4.798, 12.911], [9.746, 4.379, 5.808], [3.961, 7.389, 9.166], [6.796, 8.162, 7.713], [7.65, 5.815, 6.858], [4.055, 0.388, 8.293], [0.745, 3.134, 7.715], [2.426, 9.998, 10.223], [5.226, 6.735, 23.161], [7.005, 4.481, 18.857], [5.135, 0.542, 19.349], [8.773, 5.734, 19.209], [5.226, 2.851, 24.634], [7.051, 8.339, 20.572], [3.476, 4.147, 24.264], [1.78, 0.442, 19.391], [1.726, 2.852, 24.636], [6.977, 9.398, 24.262], [10.476, 0.368, 22.876], [6.976, 2.898, 22.68], [2.116, 0.713, 17.33], [5.228, 8.103, 24.632], [5.226, 0.044, 24.686], [8.684, 4.284, 20.739], [3.474, 2.896, 22.679], [1.639, 5.818, 19.257], [3.476, 9.398, 24.262], [3.508, 1.73, 19.255], [6.974, 4.147, 24.264], [10.454, 3.243, 20.585], [0.038, 9.888, 19.084], [1.714, 4.37, 20.801], [3.476, 0.37, 22.872], [7.557, 9.318, 18.548], [8.724, 6.734, 23.162], [10.48, 8.148, 22.675], [4.877, 5.021, 17.165], [8.779, 1.758, 20.953], [10.476, 9.395, 24.263], [1.63, 1.792, 20.993], [3.477, 5.62, 22.875], [8.336, 6.46, 17.199], [5.254, 1.81, 21.067], [1.726, 6.734, 23.16], [1.755, 9.51, 20.892], [10.471, 4.591, 18.964], [6.959, 1.552, 19.137], [8.726, 8.102, 24.633], [8.726, 0.044, 24.691], [6.98, 3.086, 20.498], [10.491, 7.086, 19.053], [4.258, 7.668, 14.118], [10.477, 2.895, 22.682], [8.768, 0.416, 19.26], [0.007, 8.435, 20.568], [3.396, 3.167, 20.594], [8.697, 9.548, 20.82], [5.227, 1.484, 23.161], [3.477, 8.147, 22.677], [1.726, 5.293, 24.687], [5.226, 5.294, 24.688], [5.282, 5.744, 19.222], [1.726, 1.484, 23.163], [8.727, 2.853, 24.636], [2.9, 3.598, 15.883], [5.135, 4.276, 20.569], [8.722, 5.293, 24.69], [6.975, 5.62, 22.874], [1.721, 7.02, 20.985], [6.98, 8.148, 22.676], [1.726, 8.102, 24.631], [6.978, 0.372, 22.874], [1.727, 0.043, 24.689], [3.504, 8.321, 20.563], [10.475, 4.148, 24.266], [8.352, 8.841, 15.651], [5.279, 6.984, 21.028], [8.714, 6.964, 20.94], [8.728, 1.485, 23.165], [10.474, 5.62, 22.876], [7.355, 4.704, 14.408], [7.513, 7.985, 17.204], [2.681, 7.211, 15.404], [9.032, 0.478, 13.729], [5.061, 0.215, 17.369], [0.613, 2.55, 16.105], [3.525, 6.844, 19.162], [0.702, 1.896, 13.709], [9.863, 2.33, 17.216], [3.571, 4.686, 12.437], [3.055, 4.207, 18.709], [10.444, 1.957, 18.945], [8.747, 3.543, 17.036], [5.392, 9.503, 20.621], [7.94, 9.716, 14.268], [3.908, 0.697, 15.125], [3.418, 9.722, 19.097], [0.751, 7.189, 14.579], [1.569, 3.156, 14.597], [6.057, 7.77, 16.63], [6.489, 10.455, 14.732], [9.02, 0.891, 17.127], [3.489, 10.468, 16.688], [6.87, 7.012, 19.046], [6.82, 4.184, 16.328], [2.276, 5.85, 17.045]]}, "structure_after_r2SCAN": {"cell_angstrom": [10.5, 10.5, 30.0], "elements": "O O O O O O Si O O O O O Si Si O O Si O O Si O O Si Si O O O Si O Si Si O O O O O Si O O O Si O O Si Si Si O Si Si Si Si Si O O Si Si O O O O O Si O O Si O O O O O O O Hf O Hf Hf O Hf Hf Hf O Hf O O O O O O O Hf Hf O Hf Hf O O O O Hf O O O Hf O O O O Hf O O O O O Hf O O O Hf Hf Hf O Hf O O O Hf Hf O O O O O O O O O O Hf Hf O O O Hf O O V Lu O O O O O V V O O O O V O O O V O O O V O Lu O", "tags": "11011101000011110100001111110101011001101010001011111001111110011000000121112121222212212121211121221121211211122111211112222122112212222121112211111111111111111111111111", "positions_angstrom": [[9.591, 4.604, 10.278], [4.891, 9.458, 12.265], [5.738, 10.232, 6.422], [5.338, 4.556, 12.949], [0.75, 4.463, 14.23], [4.562, 1.102, 10.676], [6.43, 6.566, 7.65], [0.093, 6.025, 12.132], [1.25, 0.537, 7.535], [0.655, 1.933, 5.414], [3.642, 8.702, 6.86], [6.142, 5.999, 9.172], [5.553, 1.216, 14.716], [5.249, 7.056, 10.109], [10.081, 1.234, 9.167], [6.139, 2.388, 15.578], [0.728, 7.141, 8.051], [2.26, 1.947, 9.542], [9.621, 7.134, 5.504], [8.644, 1.46, 8.389], [10.139, 5.967, 7.808], [3.02, 0.403, 5.742], [3.481, 4.449, 16.996], [10.205, 1.125, 12.676], [3.185, 8.793, 16.36], [9.558, 2.198, 11.658], [8.876, 7.239, 10.626], [0.942, 5.955, 13.465], [0.461, 9.756, 5.309], [4.064, 8.079, 12.609], [0.999, 1.764, 8.572], [7.141, 6.312, 12.336], [2.16, 6.698, 7.399], [0.74, 6.916, 9.694], [7.542, 3.807, 11.755], [4.944, 6.432, 6.936], [1.363, 0.512, 5.918], [8.018, 2.547, 9.462], [7.907, 8.743, 12.712], [7.773, 0.113, 8.163], [3.351, 0.736, 9.675], [8.379, 9.39, 5.992], [5.41, 1.484, 13.107], [7.14, 9.61, 7.05], [4.124, 10.233, 6.799], [3.674, 7.267, 7.571], [2.884, 3.294, 13.187], [10.28, 2.947, 6.399], [10.09, 6.15, 10.601], [7.605, 7.614, 11.546], [1.992, 9.922, 11.788], [8.698, 3.295, 10.766], [2.549, 5.84, 13.142], [0.056, 8.493, 7.456], [9.87, 8.713, 6.003], [4.486, 0.538, 12.195], [2.89, 0.551, 12.543], [2.462, 8.475, 12.355], [3.524, 4.392, 10.826], [6.422, 8.116, 10.547], [0.439, 10.349, 11.965], [9.252, 5.818, 6.452], [8.962, 2.128, 6.937], [4.483, 6.841, 11.549], [6.963, 4.805, 12.896], [9.746, 4.379, 5.808], [3.961, 7.389, 9.166], [6.796, 8.162, 7.713], [7.65, 5.815, 6.858], [4.055, 0.388, 8.293], [0.745, 3.134, 7.715], [2.464, 9.976, 10.222], [5.436, 6.595, 23.029], [7.204, 4.328, 18.725], [5.345, 0.394, 19.234], [8.982, 5.583, 19.089], [5.435, 2.711, 24.503], [7.262, 8.196, 20.45], [3.685, 4.007, 24.133], [1.982, 0.288, 19.286], [1.936, 2.711, 24.505], [7.187, 9.258, 24.13], [10.686, 0.228, 22.744], [7.185, 2.757, 22.548], [2.283, 0.603, 17.24], [5.438, 7.963, 24.5], [5.435, -0.097, 24.555], [8.88, 4.144, 20.611], [3.684, 2.756, 22.548], [1.83, 5.661, 19.132], [3.686, 9.257, 24.13], [3.719, 1.57, 19.149], [7.183, 4.007, 24.133], [10.652, 3.094, 20.461], [0.244, 9.738, 18.97], [1.919, 4.222, 20.675], [3.686, 0.229, 22.741], [7.759, 9.159, 18.406], [8.934, 6.593, 23.031], [10.689, 8.008, 22.544], [5.056, 4.937, 17.058], [8.99, 1.614, 20.822], [10.686, 9.255, 24.132], [1.823, 1.649, 20.862], [3.687, 5.48, 22.744], [8.48, 6.276, 17.053], [5.473, 1.661, 20.936], [1.935, 6.593, 23.028], [1.966, 9.356, 20.772], [10.668, 4.436, 18.843], [7.17, 1.396, 19.012], [8.936, 7.962, 24.502], [8.935, -0.096, 24.56], [7.184, 2.932, 20.371], [10.685, 6.935, 18.919], [4.358, 7.581, 14.07], [10.686, 2.755, 22.551], [8.968, 0.258, 19.123], [0.211, 8.286, 20.44], [3.597, 3.022, 20.466], [8.894, 9.408, 20.69], [5.437, 1.344, 23.03], [3.687, 8.006, 22.546], [1.935, 5.153, 24.556], [5.435, 5.153, 24.557], [5.489, 5.605, 19.112], [1.936, 1.343, 23.032], [8.937, 2.712, 24.505], [3.101, 3.544, 15.719], [5.335, 4.124, 20.44], [8.932, 5.153, 24.559], [7.184, 5.479, 22.743], [1.92, 6.874, 20.849], [7.189, 8.008, 22.545], [1.935, 7.962, 24.499], [7.188, 0.231, 22.742], [1.936, -0.098, 24.558], [3.71, 8.171, 20.433], [10.685, 4.007, 24.134], [8.485, 8.724, 15.538], [5.493, 6.832, 20.895], [8.922, 6.82, 20.81], [8.938, 1.344, 23.034], [10.683, 5.479, 22.745], [7.567, 4.665, 14.347], [7.674, 7.819, 17.084], [2.774, 7.091, 15.333], [9.118, 0.45, 13.724], [5.25, 0.127, 17.248], [0.876, 2.436, 16.016], [3.73, 6.687, 19.05], [0.79, 1.874, 13.605], [10.083, 2.15, 17.076], [3.706, 4.667, 12.37], [3.25, 4.034, 18.572], [10.62, 1.814, 18.81], [8.965, 3.358, 16.908], [5.598, 9.347, 20.489], [8.049, 9.652, 14.202], [4.05, 0.652, 15.066], [3.624, 9.572, 18.958], [0.822, 7.092, 14.548], [1.72, 3.082, 14.49], [6.213, 7.63, 16.518], [6.605, 10.393, 14.682], [9.256, 0.702, 16.983], [3.661, 10.363, 16.606], [7.08, 6.867, 18.916], [7.047, 4.132, 16.273], [2.431, 5.712, 16.975]]}, "run_times": ["melt and quench of 2 cells with the learned potential PET-MAD, 64 runs (170 atoms): 2,165 to 5,495 s each on 4 vCPUs (AMD EPYC, Intel Xeon).", "r²SCAN relaxation, 128 runs (170 atoms): 115 to 897 s each on 16 vCPUs (AMD EPYC, Intel Xeon).", "HSE06 single point, 4 runs (170 atoms): 672 to 1,406 s each on 16 vCPUs (AMD EPYC, Intel Xeon)."]}